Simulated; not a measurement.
{"formula": "TiMnIr6", "space_group": "P4/mmm", "property": "altermagnetism and spin splitting", "method": {"name": "r²SCAN", "program": "dft", "known_error": "Its classing of a given order agreed with a second analysis for all 137 antiferromagnets in our tests, so it is as sure as the calculated order and structure."}, "notes": ["The values leave out spin–orbit coupling.", "The remaining notes are on the crystal's structure and ground state.", "r²SCAN can give a metal moments that are too large, or that the real one lacks, and can choose the wrong order."], "structure": {"cell": {"a": 5.43, "c": 3.832}, "sites": [["Ti", "1a", 0, 0, 0], ["Mn", "1c", 0.5, 0.5, 0], ["Ir", "2f", 0, 0.5, 0], ["Ir", "4k", 0.2526, 0.2526, 0.5]], "relaxed_in": "r²SCAN", "starting_structure": "a calculated one from the Alexandria database"}, "values": {"is_altermagnet": false, "largest_spin_moment_within_a_sphere_μB": 3.48}, "ground_state": {"method": "r²SCAN", "program": "dft", "energy_above_hull_meV_per_atom": 20, "magnetic_order": "antiferromagnetic"}, "notes_on_the_results": {"notes": ["In the calculated order, spins are parallel out to 3.83 Å, and opposed in all of the Mn–Mn pairs at 5.43 Å and in all at 6.65 Å. The real crystal's pattern can be another.", "It isn't an altermagnet, since a translation takes one spin's atoms to the other's, which makes the two spins' bands the same at every k-point. None of the orders that were searched is one."]}}